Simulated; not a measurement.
{"material": "amorphous Al₁O₁.₀₉N₀.₂₇ on InGaAs₂", "family": "amorphous insulators on silicon, germanium and other cubic channels", "design": {"channel": "InGaAs2", "host": "Al", "guest": null, "share": 0.4, "nitrogen": 0.2}, "what": "one periodic stack of amorphous Al₁O₁.₀₉N₀.₂₇ and InGaAs₂(001), with two interfaces", "formula": "Al75Ga24In24As40N23O90", "method": "A stack is periodic, with two abrupt interfaces on InGaAs₂(001), and has no native oxide, interlayer, hydrogen or fixed charge. Both of the channel's faces end in Ga and In. The insulator has just enough extra anions to take the electrons of the faces' cut bonds. The channel is an unstrained, ordered cell of eight atoms, and not a random alloy. The insulator was melted and quenched between the faces by the learned potential PET-MAD, with every mass set to 25 u, under restraints that keep the channel whole, its back bonds free of anions, the anions apart and the film unpolarised. Then r²SCAN relaxed it for up to about eight steps at one k-point, with the channel's inner planes held, and lined up the two sides by the potentials at their atoms. The insulator's edges are medians over 6 cells of the glass alone, which PET-MAD quenched and r²SCAN relaxed. They are from PBE0 with 1/ε∞ of exact exchange, in one snapshot of PET-MAD's zero-point and 300 K vibrations. The channel's edges are HSE06's at r²SCAN's lattice, with the valence edge raised as spin–orbit coupling raises r²SCAN's. The code is our DFT code, but for the channel's lattice and spin–orbit shift and the glass's ε∞, which are VASP's.", "check_against_measurements": {"summary": "This method failed its check, against internal photoemission from one group on 12 channels and photoemission from seven groups on silicon. Between channels, a change in the insulator's conduction edge over the channel's valence edge was 0.68 eV off (root mean square), where 0.5 was allowed and predicting no change gives 0.70. A change of insulator was 0.69 eV off for electrons, against 0.64, and 0.87 for holes, against 0.92. Without silica, both were about twice as far off as predicting no change. Against internal photoemission, the conduction edges of insulators other than silica lay 0.5 eV too low on silicon, on average, and 0.5 eV too high on germanium. Barriers for holes were 0.7 eV too high on average, and Al₂O₃'s and HfO₂'s on silicon 0.9 to 2.3 eV too high. Nine of the alloy channels weren't compared, SiGe among them. The channel's gap, which the barrier for electrons subtracts, is unchecked, as are the density, the permittivity and the bonds.", "properties": {}}, "caveats": ["The potential feels no long-range field, and it sets where the ions near the interface end up, and so the interface's dipole. Melting eight pairs again in r²SCAN moved their mean barriers by up to 0.7 eV, and the standard errors leave that out.", "A stack has a gap if r²SCAN gives it over 0.3 eV at its one k-point. The others are averaged in, and the mean is unsound if they are the majority.", "By our own rule, a cell is partly crystallised if its cations' strongest Bragg peak is over half a perfect crystal's. Glassy ones have 0.15 to 0.4 of it, and some lie between.", "The hybrid's gaps of these glasses can miss those of real films by about 2 eV either way. Silica's is 9.9 eV against a measured 8.9 (Afanas'ev and Stesmans, 2000)."], "against_photoemission": "This very pair wasn't compared. In the check's Al₂O₃ on InGaAs₂, the insulator's conduction edge over the channel's valence edge is 0.27 eV below one group's measured value, and the barrier for holes is 1.33 eV above what follows from that group's gap of the insulator. Nitrogen moves the valence edge, and this design may miss by another amount.", "this_stack": {"electron_barrier_ev": 3.339, "hole_barrier_ev": 2.07, "r2scan_gap_at_one_k_point_ev": 0.364}, "mean_of_all_stacks": {"electron_barrier_ev": 2.731, "hole_barrier_ev": 2.672, "percent_with_a_gap": 90.0}, "partly_crystallised": false, "strongest_bragg_peak_of_the_cations": 0.167, "mean_atom_of_the_channel_faces": {"bonds_to_insulator_anions": 1.938, "bonds_to_insulator_cations": 0.312, "bonds_along_the_face": 0.0, "share_with_under_four_bonds": 0.062}, "largest_force_left_ev_angstrom": 0.054, "quench_ps": 13.8, "structure_from_learned_potential": {"lattice_angstrom": [[11.782, 0.0, 0.0], [0.0, 11.782, 0.0], [0.0, 0.0, 32.853]], "sites_fractional": [["Ga", 0.9972, 0.9936, 0.4482], ["In", 0.294, 0.2792, 0.4543], ["Ga", 0.9815, 0.5146, 0.4411], ["In", 0.2781, 0.7944, 0.4623], ["Ga", 0.5029, 0.9991, 0.4384], ["In", 0.7886, 0.2731, 0.4398], ["Ga", 0.5096, 0.4897, 0.4334], ["In", 0.6947, 0.6892, 0.4501], ["As", 0.1233, 0.3808, 0.4103], ["As", 0.3918, 0.1406, 0.4], ["As", 0.1276, 0.8742, 0.4068], ["As", 0.3837, 0.641, 0.4076], ["As", 0.6287, 0.3672, 0.3941], ["As", 0.8933, 0.1206, 0.4005], ["As", 0.623, 0.8637, 0.4046], ["As", 0.874, 0.6462, 0.4022], ["Ga", 0.0088, 0.2541, 0.3593], ["In", 0.2514, 0.0039, 0.3598], ["Ga", 0.0101, 0.761, 0.3587], ["In", 0.2528, 0.5073, 0.3613], ["Ga", 0.5031, 0.2513, 0.3538], ["In", 0.7514, 0.0011, 0.3582], ["Ga", 0.4977, 0.7501, 0.3582], ["In", 0.7573, 0.5081, 0.3552], ["As", 0.1151, 0.125, 0.3138], ["As", 0.385, 0.375, 0.3138], ["As", 0.1151, 0.625, 0.3138], ["As", 0.385, 0.875, 0.3138], ["As", 0.6151, 0.125, 0.3138], ["As", 0.885, 0.375, 0.3138], ["As", 0.6151, 0.625, 0.3138], ["As", 0.885, 0.875, 0.3138], ["Ga", 0.0, 0.0, 0.269], ["In", 0.25, 0.25, 0.269], ["Ga", 0.0, 0.5, 0.269], ["In", 0.25, 0.75, 0.269], ["Ga", 0.5, 0.0, 0.269], ["In", 0.75, 0.25, 0.269], ["Ga", 0.5, 0.5, 0.269], ["In", 0.75, 0.75, 0.269], ["As", 0.1151, 0.375, 0.2241], ["As", 0.385, 0.125, 0.2241], ["As", 0.1151, 0.875, 0.2241], ["As", 0.385, 0.625, 0.2241], ["As", 0.6151, 0.375, 0.2241], ["As", 0.885, 0.125, 0.2241], ["As", 0.6151, 0.875, 0.2241], ["As", 0.885, 0.625, 0.2241], ["Ga", 0.0, 0.25, 0.1793], ["In", 0.25, 0.0, 0.1793], ["Ga", 0.0, 0.75, 0.1793], ["In", 0.25, 0.5, 0.1793], ["Ga", 0.5, 0.25, 0.1793], ["In", 0.75, 0.0, 0.1793], ["Ga", 0.5, 0.75, 0.1793], ["In", 0.75, 0.5, 0.1793], ["As", 0.1151, 0.125, 0.1345], ["As", 0.385, 0.375, 0.1345], ["As", 0.1151, 0.625, 0.1345], ["As", 0.385, 0.875, 0.1345], ["As", 0.6151, 0.125, 0.1345], ["As", 0.885, 0.375, 0.1345], ["As", 0.6151, 0.625, 0.1345], ["As", 0.885, 0.875, 0.1345], ["Ga", 0.9947, 0.0045, 0.0905], ["In", 0.2454, 0.2557, 0.0897], ["Ga", 0.9992, 0.5065, 0.0884], ["In", 0.2504, 0.7533, 0.0868], ["Ga", 0.4913, 0.0071, 0.0928], ["In", 0.7492, 0.2558, 0.0889], ["Ga", 0.496, 0.5122, 0.0899], ["In", 0.7538, 0.7483, 0.087], ["As", 0.1189, 0.3856, 0.0431], ["As", 0.3763, 0.1254, 0.0458], ["As", 0.1235, 0.9024, 0.0449], ["As", 0.3895, 0.6338, 0.0388], ["As", 0.6214, 0.4013, 0.0478], ["As", 0.8993, 0.1361, 0.0441], ["As", 0.6099, 0.8913, 0.0485], ["As", 0.9027, 0.6392, 0.0382], ["Ga", 0.0132, 0.2641, 0.9932], ["In", 0.2286, 0.036, 0.9903], ["Ga", 0.0482, 0.7689, 0.9964], ["In", 0.232, 0.5249, 0.9947], ["Ga", 0.4984, 0.2651, 0.0146], ["In", 0.7217, 0.0496, 0.0114], ["Ga", 0.4722, 0.807, 0.002], ["In", 0.7922, 0.478, 1.0], ["N", 0.0073, 0.0448, 0.8765], ["Al", 0.6449, 0.6996, 0.9285], ["Al", 0.1332, 0.9325, 0.6615], ["N", 0.3206, 0.1538, 0.6176], ["O", 0.2053, 0.2513, 0.7707], ["O", 0.3838, 0.5707, 0.7545], ["N", 0.3952, 0.5735, 0.5511], ["Al", 0.6026, 0.1883, 0.5187], ["O", 0.5081, 0.5044, 0.6976], ["Al", 0.6071, 0.3412, 0.5874], ["Al", 0.4791, 0.4994, 0.5132], ["O", 0.0103, 0.3273, 0.8986], ["O", 0.8865, 0.0118, 0.7018], ["N", 0.5571, 0.3834, 0.77], ["O", 0.7499, 0.0808, 0.6354], ["Al", 0.0562, 0.671, 0.8528], ["Al", 0.3894, 0.2522, 0.6566], ["Al", 0.4357, 0.0258, 0.7934], ["O", 0.6883, 0.288, 0.4909], ["N", 0.3748, 0.3652, 0.8163], ["O", 0.6855, 0.3943, 0.6882], ["N", 0.8557, 0.6587, 0.6195], ["O", 0.6787, 0.2121, 0.5669], ["O", 0.9752, 0.7896, 0.5571], ["O", 0.0097, 0.3932, 0.7764], ["O", 0.2365, 0.0181, 0.8159], ["O", 0.6956, 0.6243, 0.6703], ["N", 0.61, 0.5493, 0.478], ["Al", 0.0484, 0.4809, 0.7342], ["O", 0.891, 0.9317, 0.7855], ["O", 0.2918, 0.6372, 0.6855], ["O", 0.5063, 0.2412, 0.6905], ["Al", 0.2597, 0.8895, 0.7324], ["Al", 0.2442, 0.6172, 0.7394], ["O", 0.002, 0.5881, 0.4946], ["Al", 0.0619, 0.6961, 0.5269], ["O", 0.2036, 0.4688, 0.7572], ["Al", 0.0968, 0.4684, 0.893], ["Al", 0.8164, 0.5187, 0.5965], ["O", 0.5789, 0.4107, 0.5395], ["O", 0.0578, 0.0653, 0.6492], ["O", 0.2795, 0.7584, 0.7585], ["O", 0.537, 0.014, 0.6923], ["O", 0.1886, 0.429, 0.9401], ["Al", 0.9814, 0.9947, 0.746], ["O", 0.3664, 0.9874, 0.7462], ["O", 0.9888, 0.5306, 0.8525], ["Al", 0.6977, 0.3705, 0.792], ["O", 0.6843, 0.4525, 0.6107], ["Al", 0.2811, 0.9307, 0.856], ["Al", 0.7556, 0.197, 0.8504], ["N", 0.6982, 0.7914, 0.8288], ["Al", 0.4666, 0.6788, 0.5923], ["Al", 0.8243, 0.3638, 0.7048], ["Al", 0.9422, 0.4604, 0.5173], ["Al", 0.9338, 0.0321, 0.8258], ["O", 0.1524, 0.2235, 0.8477], ["O", 0.5537, 0.0742, 0.486], ["Al", 0.1422, 0.3173, 0.5647], ["Al", 0.9339, 0.2683, 0.7826], ["Al", 0.8131, 0.7972, 0.8662], ["Al", 0.9504, 0.9266, 0.5337], ["O", 0.9028, 0.4951, 0.7053], ["O", 0.0501, 0.3774, 0.5314], ["O", 0.1051, 0.6271, 0.5738], ["O", 0.3446, 0.8879, 0.9767], ["O", 0.111, 0.383, 0.6968], ["N", 0.8839, 0.3428, 0.9736], ["Al", 0.6694, 0.4879, 0.9121], ["O", 0.6996, 0.5802, 0.9543], ["Al", 0.1819, 0.4051, 0.65], ["Al", 0.4355, 0.1095, 0.7175], ["O", 0.2813, 0.1366, 0.4933], ["Al", 0.3681, 0.0072, 0.6051], ["O", 0.5726, 0.6093, 0.7845], ["O", 0.8598, 0.2998, 0.8305], ["N", 0.3993, 0.8512, 0.8313], ["O", 0.0559, 0.1188, 0.4724], ["Al", 0.2517, 0.2927, 0.9479], ["Al", 0.0361, 0.8982, 0.8946], ["N", 0.4653, 0.3342, 0.6096], ["Al", 0.6152, 0.5073, 0.6558], ["Al", 0.4039, 0.0531, 0.5097], ["O", 0.8101, 0.4885, 0.5415], ["Al", 0.4664, 0.3245, 0.9253], ["O", 0.7765, 0.2177, 0.9035], ["O", 0.6269, 0.1964, 0.9918], ["N", 0.5445, 0.8111, 0.9476], ["O", 0.8045, 0.4448, 0.8939], ["O", 0.0929, 0.6289, 0.7266], ["Al", 0.0764, 0.1822, 0.8912], ["Al", 0.3751, 0.5259, 0.6672], ["O", 0.3179, 0.3837, 0.6796], ["Al", 0.4907, 0.2574, 0.8044], ["O", 0.9017, 0.2572, 0.6782], ["O", 0.6391, 0.2675, 0.8287], ["O", 0.8675, 0.4209, 0.4697], ["O", 0.8472, 0.0148, 0.5537], ["N", 0.0942, 0.7759, 0.648], ["Al", 0.6597, 0.6326, 0.8262], ["Al", 0.4345, 0.606, 0.8844], ["O", 0.3467, 0.7116, 0.913], ["O", 0.9125, 0.184, 0.6066], ["N", 0.6887, 0.8663, 0.6612], ["O", 0.1933, 0.4401, 0.8531], ["O", 0.1055, 0.9621, 0.5334], ["Al", 0.6614, 0.1939, 0.9392], ["O", 0.4136, 0.4162, 0.4727], ["O", 0.0512, 0.8327, 0.9446], ["N", 0.0992, 0.91, 0.7221], ["Al", 0.0025, 0.7146, 0.6066], ["O", 0.3051, 0.1842, 0.6999], ["O", 0.7829, 0.0616, 0.8304], ["N", 0.2089, 0.755, 0.5202], ["Al", 0.0411, 0.7619, 0.7051], ["O", 0.3941, 0.6049, 0.833], ["O", 0.9211, 0.4346, 0.6148], ["Al", 0.7014, 0.4373, 0.5067], ["N", 0.3254, 0.7537, 0.5997], ["O", 0.1734, 0.6832, 0.9772], ["Al", 0.2556, 0.7515, 0.6502], ["O", 0.4613, 0.1808, 0.5377], ["O", 0.2901, 0.352, 0.5581], ["Al", 0.2323, 0.3062, 0.7218], ["O", 0.4187, 0.4612, 0.9001], ["O", 0.3622, 0.9815, 0.9008], ["Al", 0.5543, 0.8696, 0.837], ["Al", 0.7944, 0.119, 0.5851], ["Al", 0.6476, 0.9197, 0.9261], ["Al", 0.449, 0.4942, 0.7948], ["O", 0.5802, 0.9655, 0.7973], ["O", 0.9272, 0.8948, 0.482], ["Al", 0.4712, 0.075, 0.8844], ["Al", 0.8483, 0.6237, 0.6798], ["O", 0.4773, 0.1554, 0.7655], ["O", 0.3313, 0.2688, 0.9027], ["O", 0.7072, 0.8953, 0.7402], ["Al", 0.2583, 0.6552, 0.5629], ["O", 0.174, 0.6944, 0.8233], ["Al", 0.3138, 0.7266, 0.8118], ["O", 0.7037, 0.0398, 0.9474], ["O", 0.5275, 0.1797, 0.9152], ["O", 0.7461, 0.8086, 0.9142], ["Al", 0.2229, 0.8878, 0.559], ["Al", 0.1559, 0.1393, 0.8042], ["N", 0.1184, 0.2978, 0.6197], ["Al", 0.56, 0.3605, 0.7163], ["Al", 0.8992, 0.1088, 0.6588], ["Al", 0.8063, 0.8778, 0.6995], ["O", 0.7513, 0.5037, 0.8165], ["O", 0.5779, 0.9621, 0.8812], ["N", 0.1378, 0.1825, 0.9551], ["Al", 0.733, 0.9298, 0.7916], ["N", 0.8909, 0.7532, 0.7033], ["O", 0.4772, 0.5594, 0.628], ["Al", 0.183, 0.7331, 0.925], ["O", 0.5133, 0.0002, 0.6097], ["O", 0.3906, 0.9341, 0.4711], ["O", 0.6067, 0.7184, 0.5917], ["Al", 0.3241, 0.3816, 0.8675], ["O", 0.6116, 0.3631, 0.9321], ["N", 0.0038, 0.123, 0.7834], ["Al", 0.6215, 0.0012, 0.6448], ["O", 0.5077, 0.7578, 0.7138], ["O", 0.1847, 0.8559, 0.8885], ["O", 0.8021, 0.3114, 0.7556], ["O", 0.2104, 0.9649, 0.6086], ["Al", 0.8695, 0.4506, 0.8446], ["N", 0.9603, 0.7927, 0.8624], ["O", 0.4444, 0.1258, 0.8365], ["Al", 0.2082, 0.379, 0.8022], ["Al", 0.5109, 0.6297, 0.7359], ["Al", 0.1589, 0.1347, 0.6138], ["Al", 0.5872, 0.8761, 0.7078], ["Al", 0.376, 0.4554, 0.589], ["Al", 0.8718, 0.3294, 0.9199], ["Al", 0.1441, 0.0969, 0.5132], ["N", 0.6, 0.6103, 0.8823], ["Al", 0.3796, 0.239, 0.5764], ["O", 0.1424, 0.1675, 0.5593], ["Al", 0.9654, 0.3058, 0.6301], ["O", 0.2791, 0.8813, 0.6777], ["O", 0.115, 0.6201, 0.9009], ["O", 0.3463, 0.9746, 0.5506], ["O", 0.3912, 0.3177, 0.9739], ["Al", 0.7067, 0.7378, 0.6302], ["O", 0.2661, 0.5043, 0.6223], ["Al", 0.3983, 0.8513, 0.9278]]}, "structure_after_r2scan": {"lattice_angstrom": [[11.782, 0.0, 0.0], [0.0, 11.782, 0.0], [0.0, 0.0, 32.853]], "sites_fractional": [["Ga", 0.985, 0.9806, 0.4477], ["In", 0.2909, 0.2628, 0.456], ["Ga", 0.9802, 0.4973, 0.4402], ["In", 0.2735, 0.7766, 0.4619], ["Ga", 0.5002, 0.9815, 0.4371], ["In", 0.7858, 0.2571, 0.4395], ["Ga", 0.5075, 0.4778, 0.4347], ["In", 0.6943, 0.6719, 0.4533], ["As", 0.1234, 0.3672, 0.41], ["As", 0.3923, 0.1315, 0.4006], ["As", 0.1242, 0.8661, 0.4077], ["As", 0.3836, 0.6306, 0.4079], ["As", 0.6276, 0.3591, 0.3948], ["As", 0.8895, 0.1097, 0.3985], ["As", 0.6227, 0.8472, 0.4049], ["As", 0.874, 0.6373, 0.4041], ["Ga", 0.0046, 0.2487, 0.3591], ["In", 0.2475, 0.9991, 0.3606], ["Ga", 0.0069, 0.7572, 0.3591], ["In", 0.2486, 0.5004, 0.3616], ["Ga", 0.4994, 0.2472, 0.3542], ["In", 0.7431, 0.9918, 0.3581], ["Ga", 0.4944, 0.7444, 0.358], ["In", 0.7536, 0.5043, 0.3562], ["As", 0.1151, 0.125, 0.3138], ["As", 0.385, 0.375, 0.3138], ["As", 0.1151, 0.625, 0.3138], ["As", 0.385, 0.875, 0.3138], ["As", 0.6151, 0.125, 0.3138], ["As", 0.885, 0.375, 0.3138], ["As", 0.6151, 0.625, 0.3138], ["As", 0.885, 0.875, 0.3138], ["Ga", 0.0, 0.0, 0.269], ["In", 0.25, 0.25, 0.269], ["Ga", 0.0, 0.5, 0.269], ["In", 0.25, 0.75, 0.269], ["Ga", 0.5, 0.0, 0.269], ["In", 0.75, 0.25, 0.269], ["Ga", 0.5, 0.5, 0.269], ["In", 0.75, 0.75, 0.269], ["As", 0.1151, 0.375, 0.2241], ["As", 0.385, 0.125, 0.2241], ["As", 0.1151, 0.875, 0.2241], ["As", 0.385, 0.625, 0.2241], ["As", 0.6151, 0.375, 0.2241], ["As", 0.885, 0.125, 0.2241], ["As", 0.6151, 0.875, 0.2241], ["As", 0.885, 0.625, 0.2241], ["Ga", 0.0, 0.25, 0.1793], ["In", 0.25, 0.0, 0.1793], ["Ga", 0.0, 0.75, 0.1793], ["In", 0.25, 0.5, 0.1793], ["Ga", 0.5, 0.25, 0.1793], ["In", 0.75, 0.0, 0.1793], ["Ga", 0.5, 0.75, 0.1793], ["In", 0.75, 0.5, 0.1793], ["As", 0.1151, 0.125, 0.1345], ["As", 0.385, 0.375, 0.1345], ["As", 0.1151, 0.625, 0.1345], ["As", 0.385, 0.875, 0.1345], ["As", 0.6151, 0.125, 0.1345], ["As", 0.885, 0.375, 0.1345], ["As", 0.6151, 0.625, 0.1345], ["As", 0.885, 0.875, 0.1345], ["Ga", 0.9965, 1.0, 0.0907], ["In", 0.2476, 0.2537, 0.0896], ["Ga", 0.9969, 0.5073, 0.089], ["In", 0.2511, 0.7489, 0.0874], ["Ga", 0.4959, 0.0024, 0.0928], ["In", 0.7479, 0.2538, 0.0891], ["Ga", 0.4958, 0.508, 0.0893], ["In", 0.7557, 0.744, 0.0871], ["As", 0.1091, 0.3798, 0.0463], ["As", 0.376, 0.1151, 0.0481], ["As", 0.1161, 0.8851, 0.0464], ["As", 0.3787, 0.621, 0.0388], ["As", 0.6161, 0.391, 0.0469], ["As", 0.8909, 0.1263, 0.046], ["As", 0.6081, 0.8788, 0.049], ["As", 0.8968, 0.631, 0.0378], ["Ga", 0.0084, 0.2469, 0.9977], ["In", 0.2234, 0.0227, 0.997], ["Ga", 0.0295, 0.7681, 0.9935], ["In", 0.2075, 0.5193, 0.9949], ["Ga", 0.4936, 0.2522, 0.0137], ["In", 0.7195, 0.0344, 0.0103], ["Ga", 0.4673, 0.7892, 0.0049], ["In", 0.7889, 0.463, 0.0006], ["N", 0.9923, 0.0218, 0.8755], ["Al", 0.6292, 0.6675, 0.9294], ["Al", 0.1247, 0.8962, 0.6614], ["N", 0.3132, 0.1175, 0.6161], ["O", 0.1982, 0.2168, 0.7685], ["O", 0.3707, 0.5201, 0.7521], ["N", 0.3875, 0.5431, 0.5526], ["Al", 0.5964, 0.1634, 0.5176], ["O", 0.5028, 0.4614, 0.6974], ["Al", 0.5981, 0.3072, 0.5873], ["Al", 0.4738, 0.4753, 0.5145], ["O", 0.9968, 0.2999, 0.8994], ["O", 0.874, 0.9698, 0.7009], ["N", 0.5452, 0.3412, 0.7691], ["O", 0.7388, 0.0412, 0.6353], ["Al", 0.0376, 0.6499, 0.8546], ["Al", 0.3853, 0.2101, 0.6553], ["Al", 0.4297, 0.9838, 0.7938], ["O", 0.6853, 0.2649, 0.491], ["N", 0.3727, 0.3243, 0.8194], ["O", 0.6787, 0.3511, 0.6879], ["N", 0.8527, 0.623, 0.6188], ["O", 0.6696, 0.1795, 0.5664], ["O", 0.9706, 0.7621, 0.5553], ["O", 0.0048, 0.3477, 0.7786], ["O", 0.2075, 0.986, 0.8211], ["O", 0.6931, 0.582, 0.6695], ["N", 0.6068, 0.529, 0.4806], ["Al", 0.0411, 0.447, 0.7363], ["O", 0.8755, 0.8919, 0.785], ["O", 0.2851, 0.6, 0.6861], ["O", 0.4994, 0.1958, 0.69], ["Al", 0.247, 0.8498, 0.7329], ["Al", 0.2331, 0.5787, 0.7398], ["O", 0.0016, 0.5614, 0.4946], ["Al", 0.0607, 0.6688, 0.5266], ["O", 0.1736, 0.4586, 0.768], ["Al", 0.0828, 0.442, 0.8944], ["Al", 0.812, 0.4814, 0.5971], ["O", 0.5707, 0.3811, 0.5399], ["O", 0.0491, 0.028, 0.6491], ["O", 0.2656, 0.7179, 0.7603], ["O", 0.5264, 0.9669, 0.6921], ["O", 0.1688, 0.41, 0.943], ["Al", 0.9677, 0.9531, 0.7451], ["O", 0.3521, 0.9474, 0.7484], ["O", 0.9709, 0.5065, 0.8522], ["Al", 0.683, 0.3317, 0.792], ["O", 0.6787, 0.4151, 0.6104], ["Al", 0.2594, 0.8955, 0.8586], ["Al", 0.7481, 0.1598, 0.8523], ["N", 0.6855, 0.7515, 0.8292], ["Al", 0.4628, 0.6416, 0.5942], ["Al", 0.8166, 0.3238, 0.7057], ["Al", 0.9391, 0.4327, 0.516], ["Al", 0.9204, 0.9903, 0.8254], ["O", 0.1181, 0.2097, 0.837], ["O", 0.5497, 0.0502, 0.4853], ["Al", 0.1336, 0.2872, 0.5669], ["Al", 0.9204, 0.2264, 0.7836], ["Al", 0.7977, 0.7673, 0.8674], ["Al", 0.9393, 0.8981, 0.5312], ["O", 0.8961, 0.4547, 0.7079], ["O", 0.0421, 0.3495, 0.534], ["O", 0.1042, 0.6014, 0.5732], ["O", 0.3429, 0.8714, 0.9807], ["O", 0.1121, 0.347, 0.7011], ["N", 0.8818, 0.3273, 0.9757], ["Al", 0.6547, 0.4554, 0.9125], ["O", 0.6851, 0.5481, 0.9547], ["Al", 0.1744, 0.3675, 0.6525], ["Al", 0.4288, 0.0641, 0.7174], ["O", 0.2695, 0.1149, 0.4922], ["Al", 0.3596, 0.9706, 0.6031], ["O", 0.5557, 0.5671, 0.7858], ["O", 0.8559, 0.2617, 0.8332], ["N", 0.385, 0.8251, 0.8317], ["O", 0.0372, 0.1062, 0.4737], ["Al", 0.2367, 0.275, 0.9519], ["Al", 0.013, 0.8806, 0.9005], ["N", 0.4571, 0.2986, 0.6098], ["Al", 0.6093, 0.4668, 0.6558], ["Al", 0.3945, 0.0307, 0.5078], ["O", 0.8076, 0.4551, 0.5417], ["Al", 0.4464, 0.2942, 0.9239], ["O", 0.7644, 0.1888, 0.9059], ["O", 0.62, 0.1778, 0.9917], ["N", 0.5332, 0.7809, 0.9501], ["O", 0.7919, 0.414, 0.8954], ["O", 0.0841, 0.5924, 0.7224], ["Al", 0.0425, 0.1652, 0.8789], ["Al", 0.3679, 0.486, 0.6684], ["O", 0.3127, 0.338, 0.681], ["Al", 0.481, 0.2169, 0.8045], ["O", 0.895, 0.216, 0.68], ["O", 0.6323, 0.2275, 0.829], ["O", 0.8711, 0.3992, 0.4675], ["O", 0.8358, 0.9816, 0.5531], ["N", 0.0869, 0.7418, 0.6473], ["Al", 0.6452, 0.5939, 0.8266], ["Al", 0.4223, 0.5718, 0.8831], ["O", 0.3391, 0.6827, 0.9131], ["O", 0.9002, 0.1483, 0.6075], ["N", 0.6788, 0.8238, 0.6599], ["O", 0.1752, 0.4093, 0.8542], ["O", 0.0932, 0.939, 0.5291], ["Al", 0.6413, 0.1675, 0.9382], ["O", 0.4092, 0.4001, 0.4723], ["O", 0.9821, 0.8546, 0.9523], ["N", 0.0886, 0.8713, 0.7223], ["Al", 0.9968, 0.6831, 0.6055], ["O", 0.2986, 0.1325, 0.6977], ["O", 0.7736, 0.0229, 0.8339], ["N", 0.2057, 0.7331, 0.5203], ["Al", 0.0316, 0.7253, 0.7032], ["O", 0.3752, 0.5731, 0.8325], ["O", 0.911, 0.3986, 0.6199], ["Al", 0.6928, 0.4124, 0.5085], ["N", 0.3268, 0.7195, 0.6022], ["O", 0.1534, 0.6798, 0.9731], ["Al", 0.2498, 0.7149, 0.6506], ["O", 0.4529, 0.1564, 0.5357], ["O", 0.2808, 0.3208, 0.559], ["Al", 0.2276, 0.2507, 0.7188], ["O", 0.3981, 0.432, 0.9007], ["O", 0.3478, 0.9479, 0.9021], ["Al", 0.5418, 0.8336, 0.8385], ["Al", 0.7825, 0.0838, 0.5851], ["Al", 0.6352, 0.8885, 0.9276], ["Al", 0.4333, 0.4501, 0.7947], ["O", 0.5725, 0.924, 0.7977], ["O", 0.9134, 0.8758, 0.479], ["Al", 0.4565, 0.0387, 0.8844], ["Al", 0.8446, 0.5823, 0.6796], ["O", 0.4711, 0.1125, 0.7653], ["O", 0.3038, 0.2434, 0.9046], ["O", 0.695, 0.8465, 0.7389], ["Al", 0.2574, 0.6335, 0.563], ["O", 0.1656, 0.6946, 0.8338], ["Al", 0.3013, 0.6985, 0.8133], ["O", 0.6841, 0.013, 0.9481], ["O", 0.5056, 0.1471, 0.9156], ["O", 0.7301, 0.7755, 0.9149], ["Al", 0.2077, 0.8683, 0.5551], ["Al", 0.1413, 0.1029, 0.7997], ["N", 0.1095, 0.261, 0.6221], ["Al", 0.5525, 0.316, 0.7157], ["Al", 0.8884, 0.0691, 0.6588], ["Al", 0.7955, 0.8352, 0.6984], ["O", 0.736, 0.4635, 0.8176], ["O", 0.564, 0.9265, 0.8825], ["N", 0.1366, 0.1694, 0.9716], ["Al", 0.7196, 0.8793, 0.79], ["N", 0.8817, 0.7125, 0.7038], ["O", 0.4703, 0.5205, 0.6289], ["Al", 0.1863, 0.6961, 0.9199], ["O", 0.5043, 0.9628, 0.6088], ["O", 0.384, 0.9172, 0.4684], ["O", 0.6042, 0.6752, 0.5912], ["Al", 0.3068, 0.351, 0.8663], ["O", 0.5934, 0.3302, 0.9302], ["N", 0.989, 0.0816, 0.7814], ["Al", 0.6115, 0.9594, 0.6443], ["O", 0.498, 0.7111, 0.7143], ["O", 0.1639, 0.8344, 0.8988], ["O", 0.7928, 0.2745, 0.7572], ["O", 0.2002, 0.9304, 0.6065], ["Al", 0.8562, 0.4164, 0.8459], ["N", 0.9453, 0.773, 0.8655], ["O", 0.4322, 0.0852, 0.8361], ["Al", 0.1556, 0.3414, 0.8028], ["Al", 0.4993, 0.5825, 0.7362], ["Al", 0.1514, 0.0984, 0.6137], ["Al", 0.5773, 0.8281, 0.7058], ["Al", 0.3675, 0.4231, 0.59], ["Al", 0.8589, 0.301, 0.9228], ["Al", 0.1311, 0.0779, 0.512], ["N", 0.5852, 0.5773, 0.883], ["Al", 0.3704, 0.2066, 0.5757], ["O", 0.1322, 0.1379, 0.5599], ["Al", 0.9561, 0.2672, 0.6317], ["O", 0.2691, 0.8452, 0.6784], ["O", 0.0956, 0.5923, 0.9021], ["O", 0.3361, 0.9485, 0.5481], ["O", 0.3822, 0.297, 0.9741], ["Al", 0.704, 0.6958, 0.6293], ["O", 0.259, 0.4637, 0.6251], ["Al", 0.3871, 0.8249, 0.9314]]}, "definitions": "The barrier for holes is the channel's valence edge less the insulator's, and that for electrons is the insulator's conduction edge less the channel's. By our own rule, the glass's valence edge passes over one filled level for every 20 anions, which in oxides usually puts it 0.2 to 0.7 eV under the highest, and with nitrogen can put it further. Its conduction edge passes over up to as many empty levels that are spread over fewer than ten atoms.", "run_times": ["r²SCAN and HSE06 on the channel's crystal in our DFT code (8 atoms): 279 s on 16 vCPUs (AMD EPYC).", "melt, quench and vibrations of the glass with PET-MAD, 6 runs (130 atoms): 1,934 to 3,005 s each on 4 vCPUs (AMD EPYC).", "r²SCAN relaxation of the glass in our DFT code, 6 runs (130 atoms): 76 to 394 s each on 16 vCPUs (AMD EPYC, Intel Xeon).", "levels of the glass in our DFT code, once with HSE06 and twice with dielectric-dependent PBE0, 6 runs (130 atoms): 138 to 437 s each on 16 vCPUs (AMD EPYC, Intel Xeon).", "melt and quench of the insulator on the channel with PET-MAD, 10 runs (276 atoms): 1,224 to 3,676 s each on 16 vCPUs (AMD EPYC).", "r²SCAN relaxation of the stack in our DFT code, 10 runs (276 atoms): 191 to 1,202 s each on 16 vCPUs (AMD EPYC, Intel Xeon)."]}